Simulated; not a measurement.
{"formula": "CuFeAlO4", "space_group": "P2_1", "property": "piezoelectric response", "method": {"name": "r²SCAN+U (U = 2.5 eV on Fe), from the Berry phases and stresses of strained cells, the Born charges and the vibrations at Γ, at 0 K, with those charges from Berry phases, and with the electronic permittivity in HSE06, in its magnetic order", "program": "dft", "known_error": "In our tests of r²SCAN on three crystals like wurtzite, d₃₃ was 2 to 20% from the measured one, and a soft crystal's coefficients, or those whose electrons' and atoms' parts largely cancel, can be much further off; none of those tests was on a magnet."}, "notes": ["Perturbation theory here doesn't take r²SCAN with spin, so the electronic permittivity, on which k² and g rest in part, is HSE06's. In our tests HSE06's electronic permittivity was 5% below the measured one in MnO, and 7 to 25% below PBEsol+U's in four oxides.", "The coefficients are the independent ones of one domain, in Voigt's notation, with x along a and y in the plane of a and b. e is for a held strain, and d for a free crystal. Both change sign in the inverted crystal.", "The remaining notes are on the crystal's structure and ground state.", "r²SCAN binds monovalent Cu in oxides too weakly against divalent Cu and the metal, by about 0.1 eV for each Cu atom in our test against measurement. So it makes Cu₂O unstable against CuO and Cu, though the real one is stable.", "r²SCAN+U can choose the wrong magnetic order, or give one to a crystal that really has none."], "caution": "The crystal's structure or ground state is in some doubt; see the notes after the results.", "structure": {"cell": {"a": 5.733, "b": 8.369, "c": 5.788, "beta": 91.06}, "sites": [["Cu", "2a", 0.0025, 0, 0.2526], ["Cu", "2a", 0.2484, 0.7437, 0.5017], ["Fe", "2a", 0.2467, 0.1199, 0.7528], ["Fe", "2a", 0.2586, 0.3771, 0.2437], ["Al", "2a", 0.2495, 0.7489, 0.0012], ["Al", "2a", 0.497, 0.4966, 0.7495], ["O", "2a", 0.0141, 0.762, 0.7784], ["O", "2a", 0.0346, 0.7332, 0.2433], ["O", "2a", 0.258, 0.4944, 0.5249], ["O", "2a", 0.2634, 0.5183, 0.9782], ["O", "2a", 0.2626, 0.9816, 0.0208], ["O", "2a", 0.2678, 0.0008, 0.4738], ["O", "2a", 0.4763, 0.7324, 0.7571], ["O", "2a", 0.4979, 0.7667, 0.2231]], "relaxed_in": "r²SCAN+U (U = 2.5 eV on Fe)", "starting_structure": "a calculated one from the Open Quantum Materials Database"}, "values": {"largest_longitudinal_e_C_per_m2": 0.08, "largest_longitudinal_d_pC_per_N": 0.5, "largest_shear_d_pC_per_N": 1.7, "size_of_hydrostatic_d_pC_per_N": 0.2, "largest_longitudinal_g_mV_m_per_N": 5.3, "largest_thickness_coupling_k2_percent": 0.0, "largest_shear_thickness_coupling_k2_percent": 0.2, "largest_clamped_film_e31f_C_per_m2": 0.2, "largest_harvesting_figure_GPa": 0.4, "e_C_per_m2": {"e14": -0.1, "e16": 0.0, "e21": 0.01, "e22": -0.02, "e23": -0.16, "e25": -0.1, "e34": 0.05, "e36": 0.03}, "d_pC_per_N": {"d14": -1.1, "d16": 0.0, "d21": 0.1, "d22": 0.4, "d23": -0.8, "d25": -1.5, "d34": 0.5, "d36": 0.3}, "elastic_constants_GPa": {"C11": 352, "C12": 161, "C13": 118, "C22": 211, "C23": 204, "C33": 306, "C44": 95.9, "C55": 50.8, "C66": 100, "C15": 8.6, "C25": -16.3, "C35": 19.8, "C46": 3.6}}, "ground_state": {"method": "r²SCAN+U", "program": "dft", "energy_above_hull_meV_per_atom": 53, "magnetic_order": "antiferromagnetic"}, "notes_on_the_results": {"notes": ["The longitudinal e is largest in size along (x, y, z) = (0.49, 0.62, 0.62), at −0.08 C/m². Of that, −0.04 comes from the electrons with the atoms held, and −0.04 from the atoms' shifts.", "A plate's most nearly longitudinal thickness vibration has a coupling k² of under 0.1%, however the plate is cut. A shear thickness vibration's k² is up to 0.2%, with the normal along (x, y, z) = (0.75, 0.65, 0.12). Its motion is along (x, y, z) = (−0.14, 0.02, 0.99), with an e of 0.11 C/m² in size and a stiffness at zero field of 74.0 GPa. The static permittivity along that normal is 11.1.", "In a film that its substrate holds in the plane, the transverse coefficient e₃₁,f, which is the charge on its faces for a stretch in the plane, is up to 0.20 C/m² in size, with the film's normal along (x, y, z) = (−0.56, 0.63, 0.54). With that normal, e₃₁,f is −0.20 C/m² for a stretch along (x, y, z) = (0.31, −0.44, 0.84), against −0.02 for one across that. Of the −0.20, −0.07 comes from the electrons with the atoms held, and −0.13 from the atoms' shifts, to which the vibration at 380 cm⁻¹ (65% O and 29% Al, by kinetic energy) gives −0.22. The harvesting figure e₃₁,f²/ε is up to 0.40 GPa, with the normal along (x, y, z) = (−0.60, −0.60, 0.53), where the film's relative permittivity is 11.0.", "In size, the largest longitudinal d is 0.5 pC/N, along (x, y, z) = (−0.51, 0.76, 0.41). The largest voltage coefficient g of a plate with electrodes on its faces, which is d over the free crystal's permittivity, both along its normal, is 5.3 mV m/N, along (x, y, z) = (−0.53, 0.72, 0.44). The largest shear coefficient of any cut is 1.7 pC/N in size, with the field along b, and the shear in the plane normal to the field. The hydrostatic coefficient, which is the polarisation that an equal pressure on all sides gives, is 0.2 pC/N in size. For a field along the polar axis, in whichever sense gives the larger result, the least of the three principal strain coefficients is −0.5 pC/N. That is no further from zero than its error of 0.8 pC/N, so its sign isn't settled.", "For comparison, the crystal was relaxed again and calculated wholly in PBEsol, with a U of 7 eV on Cu and 3.5 eV on Fe. Its volume there is 0.1% larger. Its gap on the k-mesh is then 1.64 eV. That gives a largest longitudinal e of 0.15 C/m² and d of 2.7 pC/N. That relaxation, and any run in PBEsol with phonons or Berry phases, count in this record's times, but not in its values.", "The remaining notes are on the crystal's structure and ground state.", "The crystal's relaxation began in space group P4_122 with 28 atoms in the primitive cell, and didn't keep that symmetry.", "The crystal has moments on Cu, which has no U, and in our tests on such compounds the gap in r²SCAN+U was typically a third of HSE06's."]}, "run_times": {"this_property": ["r²SCAN+U finite-difference Γ-point phonons with their ground state (56 atoms, 54 k-points, spin-polarised): 69 min on 16 vCPUs (AMD EPYC).", "r²SCAN+U single point with Berry-phase polarisation, 94 runs (56 atoms, spin-polarised): from 62 s to 10 min (both of those: 140 k-points) on 16 vCPUs, summing to 6.9 h.", "HSE06 single point (56 atoms, 16 k-points, spin-polarised): 1.7 min on 16 vCPUs (AMD EPYC).", "HSE06 DFPT permittivity and Born charges with their ground state (56 atoms, 16 k-points, further k-points of its own for the field's response, spin-polarised): 51 min on 32 vCPUs (Intel Xeon).", "PBEsol+U single point, 3 runs (56 atoms, spin-polarised): from 26 s (16 k-points) to 78 s (72 k-points) on 16 vCPUs (Intel Xeon), summing to 2.3 min.", "PBEsol+U search for the lowest filling of the orbitals (56 atoms, 4 k-points, spin-polarised, light settings): 69 s on 16 vCPUs (Intel Xeon).", "PBEsol+U relaxation (56 atoms, 16 k-points, spin-polarised, 9 steps): 77 s on 16 vCPUs (Intel Xeon).", "PBEsol+U single point with band energies, 2 runs (56 atoms, 72 k-points, spin-polarised): 1.9 min (bands at 31 k-points) and 3.8 min (bands at 54 k-points) on 16 vCPUs (Intel Xeon).", "PBEsol+U DFPT Γ-point phonons, permittivity and Born charges with their ground state (56 atoms, 36 k-points, further k-points of its own for the field's response, spin-polarised): 42 min on 16 vCPUs (Intel Xeon).", "PBEsol+U single point with Berry-phase polarisation, 9 runs (56 atoms, 72 k-points, spin-polarised): 31 s to 2.0 min each on 16 vCPUs, summing to 11 min.", "Together these used 174 vCPU-hours."]}}